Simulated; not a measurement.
{"material": "ZrO2 with Nd on 18.8% of the cation sites and compensating vacancies on 4.69% of the O sites, stress-free", "wanted": "its permittivity, stiffness and piezoelectric constants", "series": ["ZrO2 with 6 X on cation sites and 3 anion vacancies, in a cell of 32 formula units, stress-free: the element X changes", "Fluorite oxides with 6 Nd on cation sites and 3 anion vacancies, in a cell of 32 formula units, stress-free: the host changes", "ZrO2 with 2n Nd on cation sites and n anion vacancies, in a cell of 32 formula units, stress-free: the number n changes"], "method": "Plane-wave PAW DFT in our DFT code, at 0 K, in a neutral periodic cell of 32 formula units, Zr26Nd6O61, with a smooth cutoff centred at 570 eV (510 in HSE06). Structures were searched with the learned potential PET-MAD, and relaxed on the forces of r²SCAN+rVV10. The cations are in one fixed quasi-random arrangement. Vacancies and guest anions are on the lowest sites that a search of each stress-free phase found. The search for the tetragonal phase leans against forms in which Hf and Zr lose their eighth bond, so such a form can lie lower. The cell's edges are relaxed and its angles held, but for the monoclinic one. The 4f shell of Nd is held in the core. Values in r²SCAN, PBEsol, LDA and HSE06 are each relaxed again in that functional, on its own lattice. Gaps are between the last filled and the first empty level on four k-points that include Γ, after a search for lower electronic states. Optical permittivities and Born charges are by perturbation theory, on k-points that our DFT code refines. The ions' harmonic response, the stiffness and the Berry phases are by finite differences on the k-point (¼, ¼, ¼), and in HSE06 on those four points.", "definitions": "Permittivities are relative and at fixed strain, stiffnesses are at fixed field, and piezoelectric constants are the proper ones. All are those of one domain, with no part from moving walls, hopping defects or a change of phase. Axes 1, 2 and 3 are x, y and z, which lie along or near each cell's a, b and c. In the polar phase a is the long axis, and c points along the polarisation as counted from the fluorite structure. The tetragonal phase has a cell like the fluorite's, and its fourfold axis is that of its largest shift, which is usually a. d33f is along c, with the plane across it clamped. A mean is a third of the trace. The effective polar frequency is that at which one vibration with all the Born charges' strength would give the ions' part of the permittivity. The shifts are means along axis 3, for a field or a strain along it, and linearity is tested only there. Coordinations are Hoppe's effective ones.", "known_errors": ["Mean errors of r²SCAN+rVV10 against measurements at room temperature, with marks that were set beforehand: monoclinic and polar fluorites' static permittivity, 17% on 4 values (mark 25%); bulk yttria-stabilised zirconia's static permittivity, 21% on 4 values (mark 20%) and 44% on 1 change with doping, which misses; doped tetragonal and cubic films' static permittivity, 41% on 6 values (mark 25%), which misses; yttria-stabilised zirconia's optical permittivity, 9% on 1 value (mark 10%).", "For HfO2 and its alloys alone, the sizes were off by these amounts: static permittivity −31 to +145% (8 values).", "For ZrO2 and its alloys alone, the sizes were off by these amounts: static permittivity −11 to +27% (6 values); optical permittivity +9% (1 value).", "Laboratories differ by up to about half on these permittivities. Stiffnesses, piezoelectric constants, strained films and uncompensated vacancies weren't checked against measurements.", "Against denser k-meshes, in one or two doped cells, the semilocal permittivities, stiffnesses and e33 moved by 0.2% at most, and the shears' e by under 2%, but the one k-point splits tetragonal HfO2's two equal principal values by up to 6%.", "In 16 polar cells VASP, along our DFT code's patterns of shifts, differed on average by 2.9% in the ions' part of ε33, 3.7% in e33 and 0.6% in C33.", "In 3 doped hafnias, the standard deviation between two or three quasi-random arrangements was 0 to 2% in the monoclinic phase's mean static permittivity, 1 to 5% in the polar one's, 18 to 39% in the tetragonal one's and 7 to 43% in e33.", "In 5 doped zirconias, the standard deviation between two or three quasi-random arrangements was 0 to 1% in the monoclinic phase's mean static permittivity, 1 to 10% in the polar one's, 2 to 7% in the tetragonal one's and 3 to 32% in e33."], "doubts": ["Some of these results are doubtful; see the notes after them."], "phases": {"polar orthorhombic (Pca2₁)": {"not_found": "It relaxed to a structure nearer to the tetragonal phase. It ended 0.31 Å rms from the pure tetragonal phase, with 3 atoms over 0.7 Å from its sites, and 20% of the way to the polar phase."}, "tetragonal (P4₂/nmc)": {"mean_static_permittivity": {"r²SCAN+rVV10": 33.4, "r²SCAN": 33.6, "PBEsol": 34.4, "LDA": 38.9, "HSE06": 31.7}, "static_permittivity's_principal_values": {"r²SCAN+rVV10": [28.2, 32.5, 39.5], "r²SCAN": [28.8, 32.7, 39.2], "PBEsol": [30.5, 34.3, 38.3], "LDA": [27.9, 31.4, 57.4], "HSE06": [27.7, 30.8, 36.6]}, "mean_optical_permittivity": {"r²SCAN+rVV10": 4.92, "r²SCAN": 4.89, "PBEsol": 5.36, "LDA": 5.35, "HSE06": 4.56}, "Hill_bulk_and_shear_moduli_GPa": {"r²SCAN+rVV10": [192, 79]}, "gap_eV": {"r²SCAN+rVV10": 4.12, "r²SCAN": 4.15, "PBEsol": 3.62, "LDA": 3.6, "HSE06": 5.33}, "lattice_constants_A": {"r²SCAN+rVV10": [5.199, 5.18, 5.188], "r²SCAN": [5.216, 5.192, 5.202], "PBEsol": [5.18, 5.164, 5.172], "LDA": [5.134, 5.124, 5.131], "HSE06": [5.201, 5.177, 5.187]}, "share_of_Hf_and_Zr_with_eight_bonds_of_those_that_vacancies_allow": {"r²SCAN+rVV10": 0.43, "r²SCAN": 0.37, "PBEsol": 0.37, "LDA": 0.43, "HSE06": 0.37}, "note": "In r²SCAN+rVV10 it's nearer to the cubic phase than to the tetragonal one.", "what_explains_them_in_r²SCAN+rVV10": {"volume_per_cation_site_A3": 34.93, "density_g_per_cm3": 6.259, "by_element": {"Nd": {"coordination": 7.4, "bond_A": 2.406, "bader_charge_e": 2.22, "mean_born_charge_e": 4.15, "shift_against_O_pm_per_MV_per_cm": 0.98}, "Zr": {"coordination": 6.6, "bond_A": 2.151, "bader_charge_e": 2.68, "mean_born_charge_e": 5.4, "shift_against_O_pm_per_MV_per_cm": 1.23}, "O": {"coordination": 3.4, "bond_A": 2.177, "bader_charge_e": -1.36, "mean_born_charge_e": -2.71}}, "largest_shear_stress_that_the_held_shape_leaves_GPa": 0.4, "anions'_mean_tetragonal_shift_along_a_b_c_A": [0.03, 0.02, 0.07], "vacancies'_and_guest_anions'_sites": [{"what": "anion vacancy", "bonded_sites": ["Nd", "Zr", "Zr", "Zr"], "nearest_dopant_A": 2.2, "nearest_vacancy_A": 3.7}, {"what": "anion vacancy", "bonded_sites": ["Zr", "Zr", "Zr", "Zr"], "nearest_dopant_A": 4.3, "nearest_vacancy_A": 5.8}, {"what": "anion vacancy", "bonded_sites": ["Nd", "Zr", "Zr", "Zr"], "nearest_dopant_A": 2.2, "nearest_vacancy_A": 3.7}], "effective_polar_frequency_per_cm": 245, "ions'_part_of_the_permittivity_33": {"linear": 27.9, "between fields of ±1 MV/cm": 28.9}}}, "monoclinic (P2₁/c)": {"mean_static_permittivity": {"r²SCAN+rVV10": 20.9, "r²SCAN": 21.1, "PBEsol": 21.4, "LDA": 20.3, "HSE06": 20.2}, "static_permittivity's_principal_values": {"r²SCAN+rVV10": [18.3, 21.1, 23.2], "r²SCAN": [18.5, 21.5, 23.4], "PBEsol": [18.8, 21.8, 23.7], "LDA": [17.9, 20.5, 22.4], "HSE06": [17.8, 20.5, 22.3]}, "mean_optical_permittivity": {"r²SCAN+rVV10": 4.7, "r²SCAN": 4.66, "PBEsol": 5.08, "LDA": 5.09, "HSE06": 4.34}, "Hill_bulk_and_shear_moduli_GPa": {"r²SCAN+rVV10": [152, 73]}, "gap_eV": {"r²SCAN+rVV10": 4.23, "r²SCAN": 4.25, "PBEsol": 3.77, "LDA": 3.74, "HSE06": 5.37}, "lattice_constants_A": {"r²SCAN+rVV10": [5.348, 5.218, 5.275], "r²SCAN": [5.375, 5.241, 5.285], "PBEsol": [5.34, 5.218, 5.262], "LDA": [5.285, 5.173, 5.223], "HSE06": [5.367, 5.239, 5.27]}, "what_explains_them_in_r²SCAN+rVV10": {"angles_deg": [90.0, 90.0, 97.2], "volume_per_cation_site_A3": 36.52, "density_g_per_cm3": 5.987, "by_element": {"Nd": {"coordination": 6.6, "bond_A": 2.364, "bader_charge_e": 2.2, "mean_born_charge_e": 4.15, "shift_against_O_pm_per_MV_per_cm": 0.75}, "Zr": {"coordination": 6.3, "bond_A": 2.134, "bader_charge_e": 2.67, "mean_born_charge_e": 5.18, "shift_against_O_pm_per_MV_per_cm": 0.65}, "O": {"coordination": 3.2, "bond_A": 2.156, "bader_charge_e": -1.35, "mean_born_charge_e": -2.62}}, "largest_shear_stress_that_the_held_shape_leaves_GPa": 0.4, "vacancies'_and_guest_anions'_sites": [{"what": "anion vacancy", "bonded_sites": ["Nd", "Zr", "Zr"], "nearest_dopant_A": 2.1, "nearest_vacancy_A": 2.9}, {"what": "anion vacancy", "bonded_sites": ["Nd", "Zr", "Zr"], "nearest_dopant_A": 2.2, "nearest_vacancy_A": 2.9}, {"what": "anion vacancy", "bonded_sites": ["Nd", "Zr", "Zr"], "nearest_dopant_A": 2.2, "nearest_vacancy_A": 6.4}], "effective_polar_frequency_per_cm": 312, "ions'_part_of_the_permittivity_33": {"linear": 16.3, "between fields of ±1 MV/cm": 16.3}}}}, "changes": {"from": "ZrO2, stress-free", "the tetragonal phase's mean static permittivity": {"r²SCAN+rVV10": -15.3, "r²SCAN": -23.2, "PBEsol": -17.1, "LDA": -1.3, "HSE06": -20.6, "methods_agree_on_the_sign": "yes"}, "the monoclinic phase's mean static permittivity": {"r²SCAN+rVV10": 1.1, "r²SCAN": 1.0, "PBEsol": 0.8, "LDA": 0.8, "HSE06": 1.0, "methods_agree_on_the_sign": "yes"}}, "r²SCAN+rVV10_structure_of_the_tetragonal_phase": {"cell_A": [[10.399, 0.0, 0.0], [0.0, 10.36, 0.0], [0.0, 0.0, 10.375]], "fractional_positions": {"Nd": "0.0022 0.0258 0.9978; 0.2265 0.5060 0.2731; 0.4908 0.2480 0.2519; 0.5060 0.5043 0.5027; 0.4998 0.7484 0.7618; 0.7684 0.4953 0.2493", "Zr": "0.9959 0.0039 0.5053; 0.9967 0.2343 0.2639; 0.9848 0.2641 0.7551; 0.0010 0.5168 0.9897; 0.9970 0.4881 0.5049; 0.9976 0.7630 0.2338; 0.9937 0.7636 0.7422; 0.2579 0.9767 0.2532; 0.2550 0.0116 0.7426; 0.2600 0.2468 0.9901; 0.2643 0.2551 0.5081; 0.2611 0.4910 0.7670; 0.2377 0.7674 0.9818; 0.2633 0.7517 0.5010; 0.5025 0.9816 0.0109; 0.5005 0.0029 0.5021; 0.5023 0.2494 0.7486; 0.5060 0.4872 0.0027; 0.5138 0.7537 0.2631; 0.7522 0.0020 0.2560; 0.7453 0.0038 0.7497; 0.7307 0.2325 0.9948; 0.7404 0.2535 0.5016; 0.7450 0.4945 0.7641; 0.7613 0.7632 0.9868; 0.7529 0.7631 0.5103", "O": "0.1305 0.1810 0.1210; 0.0915 0.0573 0.3371; 0.1486 0.1052 0.5962; 0.1191 0.1524 0.8506; 0.9804 0.4036 0.1483; 0.1211 0.3366 0.3887; 0.1166 0.3813 0.6550; 0.1441 0.3986 0.9174; 0.1306 0.6351 0.1000; 0.9675 0.5975 0.3359; 0.1667 0.5802 0.4917; 0.1257 0.6378 0.8305; 0.1299 0.8881 0.1103; 0.1617 0.8041 0.3366; 0.1074 0.8487 0.5947; 0.1333 0.8871 0.8492; 0.3689 0.0909 0.1137; 0.3437 0.1190 0.3787; 0.3986 0.1297 0.6203; 0.3595 0.1307 0.8612; 0.3542 0.3796 0.1141; 0.3680 0.3739 0.3871; 0.3654 0.3675 0.6383; 0.3889 0.3737 0.8715; 0.5413 0.5901 0.1616; 0.3818 0.6424 0.3679; 0.3563 0.6252 0.6480; 0.3649 0.6169 0.9202; 0.3712 0.8317 0.1334; 0.3918 0.8839 0.3802; 0.3610 0.8857 0.6263; 0.3743 0.8866 0.8877; 0.6302 0.0968 0.1292; 0.6166 0.1231 0.3955; 0.6417 0.1248 0.6404; 0.5984 0.1281 0.8903; 0.6419 0.3632 0.1110; 0.6357 0.3694 0.3812; 0.6248 0.3648 0.6345; 0.6292 0.3735 0.8718; 0.6624 0.6435 0.3832; 0.6585 0.6270 0.6448; 0.6341 0.6205 0.9110; 0.6201 0.8455 0.1118; 0.6381 0.8831 0.3660; 0.6201 0.8776 0.6106; 0.6395 0.8898 0.8726; 0.8639 0.1591 0.1306; 0.8606 0.1136 0.3800; 0.9004 0.1461 0.6185; 0.8498 0.1304 0.8613; 0.8803 0.3588 0.3933; 0.8667 0.3951 0.6405; 0.8792 0.3726 0.8963; 0.8685 0.6435 0.1025; 0.9113 0.6501 0.5925; 0.8775 0.6241 0.8530; 0.8659 0.8910 0.1328; 0.8921 0.8566 0.3827; 0.8651 0.8975 0.6315; 0.8826 0.8692 0.8727"}}, "notes_on_the_results": {"doubts": ["In every method the tetragonal cell has distorted with the cell's own period, and only 37 to 43% of the Hf and Zr that could have eight bonds keep them. That can halve its permittivity."]}, "run_times": ["one phase's search with PET-MAD, and its r²SCAN+rVV10 relaxations in our DFT code, 6 runs (93 atoms): 1,698 to 9,354 s each on 8 vCPUs (AMD EPYC).", "r²SCAN+rVV10 relaxations and responses to fields and strains, for 2 phases, in our DFT code (93 atoms): 2,087 s on 16 vCPUs (AMD EPYC).", "the phases relaxed again in r²SCAN, in our DFT code, with steps from PET-MAD (93 atoms): 175 s on 8 vCPUs (AMD EPYC).", "r²SCAN relaxations and responses to fields and strains, for 2 phases, in our DFT code (93 atoms): 738 s on 16 vCPUs (AMD EPYC).", "the phases relaxed again in PBEsol, in our DFT code, with steps from PET-MAD (93 atoms): 139 s on 8 vCPUs (AMD EPYC).", "PBEsol relaxations and responses to fields and strains, for 2 phases, in our DFT code (93 atoms): 592 s on 16 vCPUs (AMD EPYC).", "the phases relaxed again in LDA, in our DFT code, with steps from PET-MAD (93 atoms): 164 s on 8 vCPUs (AMD EPYC).", "LDA relaxations and responses to fields and strains, for 2 phases, in our DFT code (93 atoms): 544 s on 16 vCPUs (AMD EPYC).", "HSE06 relaxations and responses to fields and strains, for 2 phases, in our DFT code (93 atoms): 181 s on one H200."]}